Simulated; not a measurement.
{"formula": "BaAu2P4", "space_group": "Fddd", "property": "surface energy and band edges", "of": {"face": "(0 1 2)", "termination": "Au, with P at 0.24 Å beneath it as cut"}, "method": {"name": "r²SCAN on a slab, with HSE06 for the band edges that are marked so", "program": "dft", "known_error": "In our tests on ten faces, ionisation energies were on average 0.4 eV off in HSE06 and 0.8 in r²SCAN, and up to 1.1 and 1.7 too low (MgO), and seven faces' affinities 0.3 and 0.4 eV off on average, and up to 0.9 and 1.2; the surface energy is untested."}, "notes": ["The band edges given are the crystal's own.", "Broken P–P bonds may be left dangling, and a face that rebonds can have a far lower energy and other band edges.", "The surface stress is rough: in our test on one face of a metal, it went from 0.8 to 1.9 N/m with the mesh and the thickness.", "The slab is bare and stoichiometric. A learned potential (PET-OMat) chose its cut and starting positions, from which r²SCAN relaxed it, with its middle held. A reconstruction may have been missed.", "The values leave out spin–orbit coupling."], "caution": "Some of these results are doubtful; see the notes after them.", "structure": {"origin_choice": 2, "cell": {"a": 6.456, "b": 9.061, "c": 22.313}, "sites": [["Ba", "8a", 0.125, 0.125, 0.125], ["Au", "16g", 0.125, 0.125, 0.2892], ["P", "32h", 0.0638, 0.0116, 0.546]], "relaxed_in": "r²SCAN", "starting_structure": "a measured one from the Crystallography Open Database", "slab": {"atoms": 70, "thickness_A": 17.6, "surface_cell": {"a": 6.46, "b": 14.73, "gamma": 102.7}}}, "values": {"surface_energy_J_per_m2": 0.64, "ionisation_energy_eV": 4.42, "electron_affinity_eV": 3.96, "ionisation_energy_hse06_eV": 4.57, "electron_affinity_hse06_eV": 3.89, "work_function_eV": 4.55, "gap_at_face_eV": 0.0, "tensile_surface_stress_averaged_over_directions_N_per_m": 0.6, "outer_atoms_move_out_from_slab_middle_A": {"Au": -0.25}}, "ground_state": {"method": "r²SCAN", "program": "dft", "energy_above_hull_meV_per_atom": 0, "magnetic_order": "none"}, "notes_on_the_results": {"notes": ["Relaxing forms new P–P bonds of 2.10 Å in place of severed ones.", "It moves P atoms by up to 1.1 Å, so the values are of a face that has rearranged, and may no longer end as it was cut.", "The face has states of its own at the Fermi level. Moments or a larger reconstruction could open a gap and lower the energy.", "In the slab's middle the Fermi level lies 0.1 eV under the crystal's gap. In a thick crystal, charge would pass between the face and the inside and bend the bands, so the ionisation energy and the affinity may be too low by about as much.", "HSE06 was run on a mesh that is coarse for a slab with no gap, so its band edges are less sure.", "The cut breaks 4.3 P–P (2.20 to 2.22 Å), 2.2 Au–P (2.36 Å) and 2.2 Ba–P (3.49 Å) bonds per nm², besides 6.5 Ba–Au (3.38 to 3.66 Å) and 6.5 Ba–P (3.94 Å) contacts, for the two new faces together.", "The remaining notes are on the crystal's structure and ground state.", "In r²SCAN, a gap as narrow as this crystal's is often half the real one, or less."]}, "run_times": {"this_property": ["The learned potential PET-OMat, first guess at the structure, which DFT may not use (14 atoms): 11 s on 4 vCPUs (Intel Xeon).", "The learned potential PET-OMat, screening and relaxations of candidate slabs, 3 runs (at most 128 atoms): from 1.7 min (1 face) to 7.8 min (12 faces) on 16 vCPUs (Intel Xeon), summing to 11 min.", "r²SCAN relaxation in a fixed cell, 8 runs (cell with vacuum): from 24 s (28 atoms, 12 k-points, 5 steps) to 2.6 min (70 atoms, 18 k-points, 7 steps) on 16 vCPUs (AMD EPYC), summing to 11 min.", "r²SCAN single point, 11 runs: from 20 s (28 atoms, 20 k-points, cell with vacuum) to 2.9 min (84 atoms, 36 k-points, cell with vacuum) on 16 vCPUs (AMD EPYC), summing to 13 min.", "r²SCAN single point (28 atoms, 6 k-points, cell with vacuum): 38 s on 4 vCPUs (AMD EPYC).", "r²SCAN single point with band energies, 2 runs (cell with vacuum): 59 s (56 atoms, 20 k-points, bands at 14 k-points) and 3.4 min (70 atoms, 36 k-points, bands at 17 k-points) on 16 vCPUs (AMD EPYC).", "r²SCAN single point with band energies, 2 runs (14 atoms, bands at 1 k-point): 12 s (63 k-points) and 16 s (72 k-points) on 4 vCPUs (AMD EPYC).", "HSE06 single point with band energies (14 atoms, 63 k-points, bands at 5 k-points): 41 s on 16 vCPUs (AMD EPYC).", "HSE06 single point (28 atoms, 6 k-points, cell with vacuum): 6.5 min on 16 vCPUs (AMD EPYC).", "HSE06 single point, 2 runs (8 k-points, cell with vacuum): 4.7 min (42 atoms) and 10 min (56 atoms) on 16 vCPUs (AMD EPYC).", "Together these used 17 vCPU-hours.", "These runs were for 3 cuts of its faces together."]}}